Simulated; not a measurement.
{"formula": "TlBiP2Se6", "space_group": "P2_1/c", "property": "orbital make-up of the electronic states", "method": {"name": "r²SCAN+rVV10, with Löwdin's projections of the states", "program": "our DFT code", "known_error": "In our tests on 61 crystals, our DFT code and VASP agreed within 0.05 eV on a centre and 1 point on a share nine times in ten, but another choice of orbitals often changes a share by 10 to 60% of itself, and typically moves a centre by 0.1 eV, or by 0.3 for an early metal's d and 0.7 for a metal's p."}, "notes": ["Our DFT code projects the states on free atoms' orbitals, made orthogonal by Löwdin's method, and our own script averages over energy, so counts and shares are approximate.", "A shell's centre is the mean energy of the middle 80% of its filled states, over all its element's atoms, and its marks are the means around their 10% and 90% points. Its count includes its share of the bonds, so a formally empty shell has one too.", "Energies are from the valence-band top, and states are counted down to −17 eV. A shell may have gaps between its marks, so its centre is a mean and needn't be a level. Weight in a distant band can pull a mark far out, and the centre too.", "The shares of the highest filled and the lowest empty state are means over any states that are degenerate with them. Those within 0.3 eV can differ, since a flatter band nearby can outweigh that state.", "The rest of the states lies in shells that aren't named, such as most elements' outer s, or in no orbital, as between the atoms.", "These states are calculated without spin–orbit coupling, which would split Bi 6p, Se 4p and Tl 6p.", "The remaining notes are on the crystal's structure and ground state.", "Without spin–orbit coupling, the gap in r²SCAN+rVV10 of a compound of Pb, Bi or Po can be far wider than the real one, as it is in PbTe and Bi₂Te₃.", "With spin–orbit coupling a gap in r²SCAN+rVV10 is usually too narrow, so it needn't be nearer the real one than the gap without."], "caution": "The crystal's structure or ground state is in some doubt; see the notes after the results.", "structure": {"cell": {"a": 12.585, "b": 7.513, "c": 12.343, "beta": 113.65}, "sites": [["Tl", "4e", 0.0768, 0.0766, 0.3466], ["Bi", "4e", 0.3793, 0.6443, 0.6582], ["P", "4e", 0.2624, 0.5932, 0.306], ["P", "4e", 0.2617, 0.1296, 0.6835], ["Se", "4e", 0.0879, 0.2338, 0.6001], ["Se", "4e", 0.1627, 0.6953, 0.6839], ["Se", "4e", 0.1911, 0.0075, 0.9274], ["Se", "4e", 0.3294, 0.0063, 0.5604], ["Se", "4e", 0.3862, 0.1812, 0.3068], ["Se", "4e", 0.444, 0.6886, 0.3866]], "relaxed_in": "r²SCAN+rVV10", "starting_structure": "a measured one from the Crystallography Open Database"}, "values": {"filled_shells": {"Tl 6s": {"electrons_per_atom": 1.9, "centre_eV": -3.98, "lower_mark_eV": -5.7, "upper_mark_eV": -0.5}, "Tl 6p": {"electrons_per_atom": 1.0, "centre_eV": null, "lower_mark_eV": null, "upper_mark_eV": -1.0}, "Bi 6s": {"electrons_per_atom": 2.0, "centre_eV": -10.45, "lower_mark_eV": -12.9, "upper_mark_eV": -4.7}, "Bi 6p": {"electrons_per_atom": 2.3, "centre_eV": null, "lower_mark_eV": null, "upper_mark_eV": -1.8}, "P 3p": {"electrons_per_atom": 3.0, "centre_eV": null, "lower_mark_eV": null, "upper_mark_eV": -2.7}, "Se 4p": {"electrons_per_atom": 4.4, "centre_eV": -2.37, "lower_mark_eV": -6.1, "upper_mark_eV": -0.6}}, "shares_within_0.3_eV_of_the_valence_band_top_percent": {"Se 4p": 79, "Tl 6s": 13, "P 3p": 2, "Bi 6p": 1, "Tl 6p": 1, "Bi 6s": 1, "the rest": 3}, "shares_within_0.3_eV_of_the_conduction_band_bottom_percent": {"Bi 6p": 40, "Se 4p": 33, "P 3p": 7, "Tl 6p": 5, "Tl 6s": 1, "the rest": 15}, "shares_of_the_highest_filled_state_percent": {"Se 4p": 75, "Tl 6s": 15, "P 3p": 2, "Bi 6p": 2, "Tl 6p": 1, "Bi 6s": 1, "the rest": 4}, "shares_of_the_lowest_empty_state_percent": {"Bi 6p": 43, "Se 4p": 30, "P 3p": 5, "Tl 6p": 5, "the rest": 16}}, "ground_state": {"method": "r²SCAN+rVV10", "program": "our DFT code", "energy_above_hull_meV_per_atom": 0, "magnetic_order": "none"}, "notes_on_the_results": {"notes": ["Part of Tl 6p lies far down, among the s bands, which pull its lower mark down to −13.8 eV, and can pull its centre too, which comes out at −4.03 eV, so neither is given as a value.", "Part of Bi 6p lies far down, among the s bands, which pull its lower mark down to −10.2 eV, and can pull its centre too, which comes out at −3.72 eV, so neither is given as a value.", "Part of P 3p lies far down, among the s bands, which pull its lower mark down to −13.2 eV, and can pull its centre too, which comes out at −6.46 eV, so neither is given as a value.", "The remaining notes are on the crystal's structure and ground state.", "The ground state's band edges weren't searched for again with spin–orbit coupling, so its gap with that may be too wide."]}, "run_times": {"this_property": ["Our DFT code, r²SCAN+rVV10 single point with density of states (40 atoms, 36 k-points, 200-point k-mesh for the density of states): 4.1 min on 16 vCPUs (AMD EPYC)."]}}